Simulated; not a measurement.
{"formula": "PrCu3Fe4O12", "space_group": "Im-3", "property": "effective masses", "method": {"name": "r²SCAN+U without spin–orbit coupling or phonons, as the bare bands' conductivity masses, averaged over each edge's carriers at 300 K", "program": "Our DFT code and BoltzTraP2 26.3.1"}, "notes": ["The distance to the next band is the least at one k-point, among the states within 0.1 eV of the edge.", "Real 4f levels, which are left out, can lie within the gap, and then take the place of a band edge.", "The moments are held in their order, which a real crystal may have lost at 300 K. Another order, even of nearly the same energy, can halve or double a heavy mass.", "These masses can depend strongly on the U, and with the same U two codes differed by a quarter in one of our tests. Real carriers in such a crystal may hop as small polarons, which are left out.", "The remaining notes are on the crystal's structure and ground state.", "The measured crystal that matches it was made under high pressure, and may be only metastable at normal pressure.", "Pr is calculated as trivalent, with its 4f electrons held in the core, so their moment and levels are left out. Its PAW file is pslibrary's, regenerated with an added f projector that was set by agreement with VASP.", "Pr's filled 4f level can really lie above the anions' bands, and narrow the gap greatly.", "In our tests on oxides, the gap in r²SCAN with a U missed measured ones by 0.5 eV on average, and was about as often too wide as too narrow.", "r²SCAN+U can choose the wrong magnetic order, or give one to a crystal that really has none."], "caution": "Some of these results are doubtful; see the notes after them.", "values": {"electron_mass_mₑ": 15, "electron_density_of_states_mass_mₑ": 27, "effective_density_of_conduction_states_at_300_K_per_cm3": 3.5e+21, "distance_to_the_next_conduction_band_of_its_spin_eV": 0.0, "hole_mass_mₑ": 2.2, "hole_density_of_states_mass_mₑ": 5.5, "effective_density_of_valence_states_at_300_K_per_cm3": 3.2e+20, "distance_to_the_next_valence_band_of_its_spin_eV": 0.0}, "structure": {"cell": {"a": 7.412}, "sites": [["Pr", "2a", 0, 0, 0], ["Cu", "6b", 0, 0.5, 0.5], ["Fe", "8c", 0.25, 0.25, 0.25], ["O", "24g", 0, 0.1667, 0.312]], "relaxed_in": "r²SCAN+U (U = 2.5 eV on Fe)", "starting_structure": "a measured one from the Crystallography Open Database"}, "ground_state": {"method": "r²SCAN+U", "program": "our DFT code", "energy_above_hull_meV_per_atom": 0, "magnetic_order_without_4f_moments": "antiferromagnetic"}, "notes_on_the_results": {"notes": ["Three bands of one spin meet at the valence top.", "The gap of these bands, 1.03 eV, is well under HSE06's, 2.12, but HSE06 can overstate the gaps of such compounds, so either may be the nearer.", "The magnetic cell is twice as large as the crystal's primitive cell. That folds the bands, so the next band can be the same one, brought from another wavevector."], "on_the_method": {"known_error": "We have no test on magnets or on bands as narrow as its electrons', whose masses depend strongly on the functional and the U, and whose real carriers often hop as small polarons."}}, "run_times": {"this_property": ["Our DFT code, r²SCAN+U single point with band energies, 8 runs (40 atoms, 5×5×5 k-mesh, spin-polarised): from 15 s (bands at 1 k-point) to 1.9 min (bands at 160 k-points) on 16 vCPUs (AMD EPYC), summing to 8.7 min.", "BoltzTraP2, band interpolation and Boltzmann transport (40 atoms, 28 bands, 154 irreducible k-points): 7 s on 4 vCPUs (Intel Xeon).", "Together these used 2.3 vCPU-hours."]}}